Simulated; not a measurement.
{"material": "amorphous Hf₅₂Zr₃₇Al₁₁ oxide", "family": "amorphous high-κ oxides", "design": {"base": "Hf", "second": "Al", "second_percent": 11, "third": "Zr", "third_percent": 37, "fourth": null, "fourth_percent": 0, "nitrogen": 0}, "nominal_atomic_percent": {"Al": 3.74, "Hf": 17.66, "O": 66.04, "Zr": 12.56}, "method": "One cell of this glass, which learned potentials quenched from the melt and DFT then relaxed. One cell's values scatter about the glass's. Springs kept the hot anions from pairing. So fast a quench leaves more disorder than a real glass has, and the composition may really crystallise or unmix. VASP then calculated the cells in r²SCAN+rVV10 at one k-point, without spin. A cell counts as relaxed if no force is over 0.15 eV/Å. A learned potential proposes how the ions follow a strain or a field, and directions in which it slides are pinned. That can leave one cell's modulus a fifth too high. The moduli are Voigt's averages, an upper bound. Neighbours are counted within 1.32 times the cation's usual distance to its three nearest anions, and their means are over the cations. The mean bond length averages each kind of bond's median. The formation energy is from the elements' crystals and molecules, whose runs had their own cutoff and k-meshes, with no correction. The electrons' responses are plain r²SCAN's. The spectrum is of independent electrons on a finer mesh, with the empty bands raised by HSE06's shift. Tauc's line is fitted where α is 30,000 to 200,000 per cm, and no gap is given where it ends well below the cells' lowest transitions. The index is at 633 nm, from ε∞ in a finite field, with that spectrum's dispersion.", "check_against_measurements": {"summary": "Against measurements on dense films and bulk glasses of oxides and oxynitrides, this method's mean error, and its root-mean-square error in a change, were: density 1% low and 5% (45 cases); Young's modulus 18% low and 21% (29 cases); index 1% high and 3% (34 cases); dielectric constant κ 3% low and 37% (76 cases); Tauc gap 13% low and 23% (31 cases, and 1 with no value). Over amorphous materials of all sorts, they were 1% high and 2% for 50 bond lengths, and 1% high and 13% for 53 coordination numbers. No formation energy or thermal conductivity was compared.", "properties": {"density": {"bar": "met", "least_change_taken_as_resolved": "12%"}, "Young's modulus": {"bar": "missed, with an error in a change of 21% (23% among films), against a bar of 11% and 64% for predicting no change", "least_change_taken_as_resolved": "26%"}, "refractive index": {"bar": "missed, with an error in a change of 4.1% among films, against a bar of 3.5% and 19% for predicting no change", "least_change_taken_as_resolved": "7%"}, "dielectric constant κ": {"bar": "missed, with an error in a change of 37% (45% among films), against a bar of 15% and 90% for predicting no change", "least_change_taken_as_resolved": "57%"}, "Tauc gap": {"bar": "missed, with an error in a change of 23%, against a bar of 9% and 39% for predicting no change", "least_change_taken_as_resolved": "26%"}, "mean bond length": {"bar": "missed, with an error in a change of 2.7% among films, against a bar of 2% and 22% for predicting no change", "least_change_taken_as_resolved": "4%"}, "mean coordination number": {"bar": "missed, with an error in a change of 13% (15% among films), against a bar of 10% and 69% for predicting no change", "least_change_taken_as_resolved": "17%"}}}, "known_limit": "In the comparison with measurements, five of nine films with much La or Zr had a calculated κ of 1.6 to 1.8 times the measured one, though two of LaLuO₃ had a third too little. So a rise in κ that comes from adding either may not be real.", "atoms_in_the_cell": {"Al": 4, "Hf": 18, "O": 68, "Zr": 13}, "density_g_per_cm3": 7.563, "youngs_modulus_gpa": 147.642, "mean_coordination": 6.343, "mean_bond_length_angstrom": 2.097, "formation_energy_ev_per_atom": -3.659, "bulk_modulus_gpa": 152.393, "shear_modulus_gpa": 55.151, "failures": [], "structure_from_the_learned_potential": {"cubic_cell_side_angstrom": 10.766, "positions_angstrom": {"Al": [[4.643, 7.061, 7.072], [4.755, 8.188, 10.167], [2.283, 9.103, 0.034], [6.448, 0.786, 6.4]], "Hf": [[1.646, 5.301, 7.097], [8.963, 5.409, 6.727], [9.031, 9.46, 6.577], [10.437, 10.51, 10.487], [3.678, 5.235, 9.425], [8.17, 7.912, 0.851], [9.008, 5.281, 2.987], [1.427, 0.754, 5.834], [8.668, 2.076, 1.472], [0.778, 6.171, 1.557], [6.723, 3.555, 8.19], [9.478, 1.875, 8.079], [8.569, 2.084, 4.983], [5.635, 9.966, 1.941], [6.071, 5.17, 1.025], [7.241, 10.519, 9.374], [9.305, 4.829, 10.405], [6.263, 6.439, 4.207]], "O": [[0.949, 7.098, 6.422], [2.44, 5.507, 2.475], [3.331, 3.945, 0.123], [0.809, 9.054, 9.594], [1.589, 10.568, 0.683], [10.115, 3.086, 0.455], [1.093, 1.899, 4.089], [7.53, 9.227, 2.253], [1.904, 7.691, 1.052], [9.865, 9.048, 1.156], [2.785, 10.675, 4.546], [6.479, 1.116, 1.514], [5.588, 4.79, 5.025], [7.167, 9.318, 7.761], [0.099, 4.462, 2.763], [8.239, 5.816, 4.774], [9.37, 8.9, 4.621], [7.299, 1.396, 7.928], [2.342, 4.577, 5.313], [8.434, 0.962, 3.263], [4.003, 0.876, 1.872], [2.694, 8.019, 3.993], [3.795, 2.81, 3.965], [3.394, 9.041, 9.413], [5.433, 3.374, 1.746], [2.738, 2.085, 6.575], [5.022, 5.815, 2.678], [8.735, 7.503, 6.866], [3.995, 8.983, 1.091], [10.336, 0.805, 1.664], [7.952, 0.166, 5.715], [0.65, 5.064, 10.638], [1.889, 2.524, 1.679], [4.95, 10.702, 6.591], [8.545, 8.688, 9.798], [8.525, 0.735, 10.621], [4.026, 5.359, 7.243], [10.676, 4.441, 6.835], [5.053, 2.684, 7.422], [6.434, 2.094, 5.124], [10.617, 6.866, 3.367], [5.361, 7.31, 8.664], [9.526, 6.317, 1.107], [7.938, 4.157, 1.139], [5.445, 10.718, 3.837], [0.256, 1.606, 9.341], [8.54, 3.373, 3.454], [2.98, 1.677, 9.816], [7.313, 6.347, 10.464], [7.032, 5.434, 7.568], [4.471, 6.534, 0.207], [9.377, 10.639, 8.357], [0.397, 9.568, 6.337], [8.472, 3.339, 9.202], [2.262, 10.589, 7.526], [8.308, 3.365, 6.595], [5.663, 7.59, 5.736], [5.618, 4.135, 9.827], [2.341, 6.659, 8.655], [10.231, 1.533, 6.204], [9.293, 5.954, 8.722], [2.133, 4.059, 8.66], [7.355, 6.445, 2.364], [0.653, 9.896, 3.438], [5.194, 8.286, 3.307], [3.445, 8.29, 6.64], [6.239, 9.097, 10.696], [5.425, 0.855, 9.619]], "Zr": [[9.409, 10.003, 2.911], [1.838, 0.631, 2.545], [0.685, 8.167, 4.626], [5.482, 1.947, 3.278], [3.77, 0.993, 8.061], [7.521, 7.334, 8.564], [4.264, 9.309, 4.98], [4.567, 2.134, 0.275], [4.169, 3.682, 5.818], [1.79, 8.563, 7.863], [3.626, 7.239, 2.306], [1.864, 3.722, 3.407], [1.394, 3.05, 10.451]]}}, "structure_relaxed_by_dft": {"cubic_cell_side_angstrom": 10.709, "positions_angstrom": {"Al": [[4.536, 7.008, 7.011], [4.745, 8.163, 10.114], [2.288, 9.091, 0.086], [6.402, 0.693, 6.38]], "Hf": [[1.567, 5.106, 7.144], [9.134, 5.482, 6.701], [9.0, 9.489, 6.573], [10.375, 10.509, 10.424], [3.732, 5.189, 9.379], [8.157, 7.907, 0.811], [8.948, 5.276, 2.943], [1.412, 0.69, 5.78], [8.638, 2.116, 1.474], [0.781, 6.137, 1.513], [6.727, 3.597, 8.022], [9.549, 2.066, 7.99], [8.453, 2.064, 4.964], [5.618, 9.916, 1.933], [6.063, 5.167, 1.003], [7.253, 10.54, 9.3], [9.292, 4.827, 10.301], [6.266, 6.413, 4.216]], "O": [[0.353, 6.478, 6.179], [2.426, 5.485, 2.48], [3.414, 3.931, 0.173], [0.789, 9.008, 9.611], [1.585, 10.554, 0.689], [10.092, 3.093, 0.426], [1.083, 1.895, 4.086], [7.501, 9.183, 2.24], [1.907, 7.658, 1.045], [9.84, 9.031, 1.167], [2.794, 10.629, 4.502], [6.424, 1.097, 1.472], [5.571, 4.77, 5.032], [7.099, 9.364, 7.68], [0.079, 4.441, 2.739], [8.229, 5.82, 4.755], [9.343, 8.861, 4.629], [7.31, 1.456, 7.794], [2.263, 4.484, 5.334], [8.344, 0.977, 3.225], [3.992, 0.882, 1.882], [2.655, 7.953, 3.969], [3.78, 2.817, 3.921], [3.355, 8.983, 9.366], [5.498, 3.361, 1.736], [2.697, 2.049, 6.499], [5.02, 5.768, 2.681], [8.666, 7.551, 6.843], [3.973, 8.961, 1.076], [10.294, 0.835, 1.694], [7.853, 0.115, 5.597], [0.704, 5.051, 10.529], [1.897, 2.529, 1.69], [4.869, 10.61, 6.576], [8.519, 8.716, 9.71], [8.49, 0.783, 10.598], [3.987, 5.308, 7.195], [10.593, 4.036, 7.374], [4.985, 2.697, 7.429], [6.335, 2.086, 5.167], [10.499, 6.867, 3.253], [5.271, 7.263, 8.597], [9.491, 6.3, 1.037], [7.937, 4.176, 1.113], [5.429, 10.662, 3.829], [0.314, 1.622, 9.297], [8.451, 3.366, 3.438], [3.0, 1.627, 9.825], [7.285, 6.35, 10.375], [7.1, 5.488, 7.462], [4.459, 6.525, 0.216], [9.361, 10.685, 8.322], [0.447, 9.291, 6.374], [8.378, 3.357, 9.147], [2.203, 10.553, 7.523], [8.345, 3.449, 6.49], [5.592, 7.568, 5.725], [5.635, 4.191, 9.702], [2.229, 6.574, 8.51], [10.126, 1.375, 6.105], [9.288, 6.022, 8.673], [2.278, 3.936, 8.652], [7.317, 6.443, 2.331], [0.653, 9.848, 3.501], [5.176, 8.238, 3.291], [3.271, 8.157, 6.543], [6.225, 9.063, 10.622], [5.43, 0.858, 9.525]], "Zr": [[9.359, 9.968, 2.921], [1.833, 0.632, 2.553], [0.633, 8.017, 4.617], [5.47, 1.951, 3.267], [3.736, 1.023, 8.033], [7.449, 7.336, 8.473], [4.238, 9.247, 4.94], [4.612, 2.107, 0.286], [4.137, 3.637, 5.793], [1.771, 8.544, 7.924], [3.619, 7.186, 2.299], [1.842, 3.709, 3.403], [1.433, 3.023, 10.423]]}}, "run_times": ["melt and quench on the learned potential PET-MAD-S 1.6 (with VASP's single points, to correct its pressure), 6 runs (100 to 103 atoms): 7,286 to 9,114 s each on 4 vCPUs (AMD EPYC).", "r²SCAN+rVV10 relaxation in VASP, 6 runs (100 to 103 atoms): 406 to 693 s each on 16 vCPUs (AMD EPYC).", "r²SCAN response to a field in VASP, 4 runs (100 to 103 atoms): 987 to 2,273 s each on 16 vCPUs (AMD EPYC, Intel Xeon).", "r²SCAN+rVV10 force constants in VASP, 4 runs (100 to 103 atoms): 568 to 827 s each on 16 vCPUs (AMD EPYC, Intel Xeon).", "r²SCAN+rVV10 elastic constants in VASP, 5 runs (100 to 103 atoms): 753 to 1,236 s each on 16 vCPUs (AMD EPYC, Intel Xeon).", "HSE06 levels in VASP, 4 runs (100 to 103 atoms): 197 to 334 s each on 16 vCPUs (AMD EPYC, Intel Xeon).", "r²SCAN optical spectrum in VASP, 4 runs (100 to 103 atoms): 607 to 1,048 s each on 16 vCPUs (AMD EPYC).", "r²SCAN+rVV10 elastic constants in VASP, with no result: 1,311 s on 16 vCPUs (AMD EPYC)."]}